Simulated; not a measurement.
{"formula": "GaAl3As4", "space_group": "P-43m", "property": "point defect", "of": {"defect": "interstitial H"}, "method": {"name": "DD-RSH-CAM supercell at one k-point, with the atoms held where r²SCAN left them after a search in PBEsol, and corrected for its size", "program": "VASP 6.6.1, with our DFT code for the band gap and the permittivities, and pydefect 0.10.1 for the correction", "known_error": "Hydrogen's levels were 0.13 eV from measured ones on average in eight semiconductors."}, "notes": ["Charges from +1 to −1 were calculated, in a supercell of 48 atoms whose images lie 9.8 Å apart. There, at one mean-value k-point, away from Γ, VASP relaxed ten defect structures with PBEsol, and then, with r²SCAN, the best at each charge that the defect held. A relaxation stops, often at its first step in the second functional, once it is predicted to gain under 4 meV more in the first or 8 meV in the second, and that gain is counted. One that runs out of steps may have up to 50 meV left. The size correction (after Kumagai and Oba) uses a static permittivity of 11.0.", "VASP then ran DD-RSH-CAM on four of the defect's structures and on the perfect cell, with the atoms held. Those are the states that were stable in r²SCAN or might become so, and the hybrid hasn't tested any other charge. The valence-band top is the perfect cell's highest level, moved by r²SCAN's step from its k-point to the true top, and the gap of 2.1 eV is DD-RSH-CAM's by our DFT code. DD-RSH-CAM's share of exact exchange falls from 100% at short range to 11% at long range, which is the inverse of the crystal's electronic permittivity, and is half way between at 0.4 Å.", "Only its likeliest places were calculated, so a lower one may have been missed. Only the nearest neighbours are listed, so longer bonds may be left out.", "The remaining notes are on the crystal's structure and ground state.", "The gap in r²SCAN is typically 20 to 30% too narrow, by our tests."], "structure": {"cell": {"a": 5.677}, "sites": [["Ga", "1a", 0, 0, 0], ["Al", "3c", 0, 0.5, 0.5], ["As", "4e", 0.2504, 0.2504, 0.2504]], "relaxed_in": "r²SCAN", "starting_structure": "an ordered model of a disordered alloy, made by putting other elements into a structure from the Materials Project or the Crystallography Open Database and relaxing it with the learned potential PET-OMat"}, "values": {"host_band_gap_eV": 2.11, "stable_charges": [1, -1], "transition_levels": [{"charges": "+1/-1", "above_valence_band_eV": 1.21, "below_conduction_band_eV": 0.9}]}, "ground_state": {"method": "r²SCAN", "program": "our DFT code", "energy_above_hull_meV_per_atom": 3, "magnetic_order": "none"}, "notes_on_the_results": {"notes": ["As the Fermi level rises through the gap, the defect's charge goes from +1 to −1. (+1/−1) lies 1.21 eV above the valence-band top and 0.90 eV below the conduction-band bottom. It takes more than one electron at once (negative U), and there the charge 0 lies 0.56 eV higher.", "Counting from the valence-band top, the study from r²SCAN's energies, in HSE06's gap of 1.9 eV, has (+1/−1) at 1.02 eV. That puts (+1/−1) 0.88 eV below HSE06's conduction-band bottom.", "At a charge of +1, it has 1 As at 1.51 Å. At a charge of −1, it has 2 Al at 1.89 to 1.94 Å."]}, "run_times": {"this_property": ["Our DFT code, r²SCAN DFPT permittivity and Born charges with their ground state (8 atoms, 5×5×5 k-mesh, 5×5×5 k-mesh for the density and further k-points of its own for the field's response): 31 s on 4 vCPUs (AMD EPYC).", "Our DFT code, RPA@r²SCAN dielectric matrix at one q-point with its ground state (8 atoms, 4 k-points, 763 empty bands, 150 eV screening cutoff): 10 s on 16 vCPUs (AMD EPYC).", "Our DFT code, DD-RSH-CAM single point (8 atoms, 54 k-points): 17 s on 16 vCPUs (AMD EPYC).", "Our DFT code, DD-RSH-CAM's screened stand-in single point with band energies (8 atoms, 54 k-points, bands at 1 k-point): 25 s on 16 vCPUs (AMD EPYC).", "Our DFT code, r²SCAN single point (8 atoms, 54 k-points): 6 s on 4 vCPUs (AMD EPYC).", "Our DFT code, HSE06 single point with band energies (8 atoms, 54 k-points, bands at 1 k-point): 14 s on 16 vCPUs (AMD EPYC).", "Our DFT code, r²SCAN single point with band energies (8 atoms, 5×5×5 k-mesh, bands at 4 k-points): 4 s on 4 vCPUs (AMD EPYC).", "Our DFT code, r²SCAN DFPT Γ-point phonons, permittivity and Born charges with their ground state (8 atoms, 5×5×5 k-mesh, 5×5×5 k-mesh for the density and further k-points of its own for the field's response): 24 s on 16 vCPUs (AMD EPYC).", "pydefect, finite-size charge corrections, 17 runs: 2 to 3 s each on 4 vCPUs (AMD EPYC), summing to 38 s.", "Its runs, timed or not, include those on the perfect crystal, and the semilocal search for the defect's structures."]}}